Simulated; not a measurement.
{"formula": "Ba2BrF3", "space_group": "P-3m1", "property": "effective masses", "method": {"name": "r²SCAN without spin–orbit coupling or phonons, as the bare bands' conductivity masses, averaged over each edge's carriers at 300 K", "program": "The DFT code and BoltzTraP2 26.3.1", "known_error": "We have no test on bands as narrow as its holes', whose masses depend strongly on the functional, and whose real carriers often hop as small polarons, while in our tests the electrons' masses of 12 semiconductors were 8% off HSE06's."}, "notes": ["A carrier's mass is the harmonic mean over directions.", "The distance to the next band is the least at one k-point, among the states within 0.1 eV of the edge.", "Spin–orbit coupling splits a degenerate valence top, and can make the holes' density-of-states mass lighter.", "Values are capped at 50 mₑ. A heavier mass is only rough, and the interpolation's noise can make it far too light.", "The remaining notes are on the crystal's structure and ground state.", "The gap of a halide in r²SCAN is typically 25 to 35% too narrow, by our tests."], "structure": {"cell": {"a": 4.457, "c": 7.668}, "sites": [["Ba", "2d", "1/3", "2/3", 0.3073], ["Br", "1a", 0, 0, 0], ["F", "1b", 0, 0, 0.5], ["F", "2d", "1/3", "2/3", 0.658]], "relaxed_in": "r²SCAN", "starting_structure": "a calculated one from the Alexandria database"}, "values": {"electron_mass_mₑ": 0.5, "electron_masses_by_direction_mₑ": {"in the ab plane": 0.46, "along c": 0.59}, "electron_density_of_states_mass_mₑ": 0.49, "effective_density_of_conduction_states_at_300_K_per_cm3": 8.5e+18, "conduction_bottom_at": "Γ", "distance_to_the_next_conduction_band_eV": 1.19, "hole_mass_mₑ": 3.5, "hole_masses_by_direction_mₑ": {"in the ab plane": 2.4, "along c": "over 50"}, "hole_density_of_states_mass_mₑ": 7.4, "effective_density_of_valence_states_at_300_K_per_cm3": 5.1e+20, "valence_top_at": "Γ", "distance_to_the_next_valence_band_eV": 0.0}, "ground_state": {"method": "r²SCAN", "program": "dft", "energy_above_hull_meV_per_atom": 33, "magnetic_order": "none"}, "notes_on_the_results": {"notes": ["Holes, whose edge lies at Γ: 2.36 mₑ in the ab plane and 160 along c, with a harmonic mean of 3.52. Their density-of-states mass, with all bands and valleys, is 7.44 mₑ. Two bands meet at the edge, to within 5 meV."]}, "run_times": {"this_property": ["r²SCAN single point with band energies, 4 runs (6 atoms, 75 k-points): from 4 s (bands at 1 k-point) to 9 s (bands at 133 k-points) on 4 vCPUs (Intel Xeon), summing to 26 s.", "r²SCAN single point with band energies, 2 runs (6 atoms, 75 k-points, bands at 320 k-points): 5 to 6 s each on 16 vCPUs (Intel Xeon).", "BoltzTraP2, band interpolation and Boltzmann transport (6 atoms, 4 bands, 280 irreducible k-points): 7 s on 4 vCPUs (Intel Xeon).", "Together these used 5.1 vCPU-minutes."]}}